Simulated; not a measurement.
{"formula": "LaAu2InGe", "space_group": "P4/nmm", "property": "Mössbauer parameters", "of": {"nucleus": "197Au"}, "method": {"name": "r²SCAN", "program": "dft", "known_error": "Those of linear gold(I) were 11 to 38% too small, and those of square-planar gold(III) up to 1.9 mm/s off, most of all where the measured one is near zero."}, "notes": ["Spin–orbit coupling is left out, which can move the gradients at and beside Au and In. In our tests it moved some heavy elements' by next to nothing, and Bi's in Bi₂Se₃ by over half.", "The line was fitted to shifts from −1.47 to +2.45 mm/s, so one outside that range may be further off."], "values": {"sites": {"Au1": {"isomer_shift_mm_per_s": null, "quadrupole_splitting_mm_per_s": -1.16, "Vzz_1e21_V_per_m2": -10.9, "asymmetry": 0, "Vzz_axis": "along c"}, "Au2": {"isomer_shift_mm_per_s": null, "quadrupole_splitting_mm_per_s": -0.56, "Vzz_1e21_V_per_m2": -5.28, "asymmetry": 0, "Vzz_axis": "along c (towards a neighbouring Ge)"}}}, "structure": {"origin_choice": 2, "cell": {"a": 4.467, "c": 11.194}, "sites": [["La", "2c", 0.25, 0.25, 0.2265], ["Au", "2a", 0.75, 0.25, 0], ["Au", "2c", 0.25, 0.25, 0.6499], ["In", "2b", 0.75, 0.25, 0.5], ["Ge", "2c", 0.25, 0.25, 0.8721]], "relaxed_in": "r²SCAN", "starting_structure": "a guess, made by putting other elements into another crystal's structure, and relaxing or resizing it with learned potentials"}, "ground_state": {"method": "r²SCAN", "program": "dft", "energy_above_hull_meV_per_atom": 0, "magnetic_order": "none"}, "notes_on_the_results": {"notes": ["The parameters are for atoms at rest. Velocities are for the γ ray of 77.3 keV. The splitting has the sign of eQVzz, for the ground level's tabulated quadrupole moment Q of +547 mb (Stone, IAEA, INDC(NDS)-0833, 2021). A site's number counts its element's sites in the structure's order.", "At Au1 the isomer shift comes out as +2.27 mm/s.", "At Au2 the isomer shift comes out as +3.86 mm/s.", "By Löwdin's projections in the DFT code, Au1's d orbitals hold 9.59 electrons, and dxy + dx²−y² − (dxz + dyz)/2 − dz² is +0.04, with z along the axis of Vzz; Au2's d orbitals hold 9.58 electrons, and dxy + dx²−y² − (dxz + dyz)/2 − dz² is +0.03, with z along the axis of Vzz. These counts move charge from anions to cations, so they compare only between sites with like neighbours, and to about 0.03 electron. A positive imbalance makes Vzz more positive, but uneven p orbitals, which aren't counted, often outweigh it.", "The isomer shift is against a source in Pt, from the density at the nucleus by a straight line that is fitted to the measured shifts of 12 sites. It misses those by nearly a fifth of their range, so the shift isn't given as a value."]}, "run_times": {"this_property": ["r²SCAN single point with electric field gradients (10 atoms, 1,690 k-points): 1.9 min on 4 vCPUs (Intel Xeon).", "r²SCAN single point with electric field gradients on a coarser k-mesh as a check (10 atoms, 784 k-points): 70 s on 4 vCPUs (Intel Xeon).", "r²SCAN single point (10 atoms, 384 k-points): 32 s on 4 vCPUs (AMD EPYC).", "Together these used 15 vCPU-minutes."]}}